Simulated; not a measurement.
{"reaction": "SiHMe3 → SiHMe2 + Me", "what": "Loss of Me from trimethylsilane as a radical, in the gas", "ligands": {"Me": "methyl"}, "about": "Each species is calculated as one uncharged molecule in vacuum, in its lowest form found, whatever its form in a real solid, liquid or vapour. Molecules are chosen to fill series, and some have never been made.", "series": ["Loss of Me from MHMe3 as a radical, in the gas", "Loss of X from SiHX3 as a radical, in the gas", "Loss of Me from SiMe3Z as a radical, in the gas", "Loss of Me from SiMeₙH₄₋ₙ as a radical, in the gas"], "method": {"program": "The DFT code, in Gaussian basis sets, with all electrons and scalar relativity (X2C).", "structures": "Shapes, conformers and spins were searched with the learned potential OrbMol-v2. The lowest few of each spin were then relaxed in PBE0-D3(BJ), which also gave the harmonic vibrations. That used x2c-TZVPPall on C and H, and the energies' basis on other atoms.", "energies": "Single points on those structures, each with a search for lower electronic states, in x2c-TZVPPall (quadruple zeta from K on) with added diffuse functions, and with no counterpoise correction. Open shells are unrestricted, and so is a singlet where that lowers it. Each species has the spin that is lowest in ωB97M-V, which is the main method. ωB97M(2) is a double hybrid.", "CCSD(T)": "On restricted Hartree–Fock orbitals, in x2c-TZVPPall, plus MP2's change on going to x2c-QZVPPall with added diffuse functions. Hf to Hg instead have cc-pwCVTZ-PP and cc-pwCVQZ-PP, with core potentials. The valence is correlated, with any shells just under it, and the rest is frozen. It isn't extrapolated to a complete basis.", "thermal_terms": "An ideal gas at 1 bar, of rigid rotors with PBE0-D3(BJ)'s unscaled harmonic vibrations. The entropy of modes under about 100 cm⁻¹ is damped by Grimme's formula. Only one conformer counts, so entropies and free energies of floppy molecules are rough. All the methods share these terms, and the spin–orbit shift.", "charges_and_bond_orders": "Intrinsic charges and spin populations come from the DFT code's own form of intrinsic atomic orbitals, and bond orders are Wiberg–Mayer indices in similar orbitals.", "spin_orbit_coupling": "Only degenerate radicals' first-order lowering is counted, from their PBE0 orbitals, or for a free atom from the DFT code's built-in PBE atom."}, "check_against_measurements": "On 36 measured main-group bond enthalpies (nearly all to H, halogens or alkyls, and none of them to Ga or In), ωB97M-V is off by a mean of 10 kJ/mol (3.1%), and passes the marks that were set beforehand. Its changes between like molecules are 18% off, and 40 of the 40 clear ones have the right sign. The other methods' mean errors are PBE0-D3(BJ) 4.7% on 39, r²SCAN-D4 5.4% on 39, ωB97M(2) 3.3%, CCSD(T) 3.3% on 38. Cases that the two ωB97M functionals were probably fitted to don't count for those.", "check_of_the_search": "Of 139 random reactions that were searched again, with 2.5 times the effort and other random starts, 0 of 263 species and 2 of 32 saddles came out over 4 kJ/mol lower. The largest fall in a barrier was 41 kJ/mol (13%). The reaction enthalpies moved by a mean of 0.1 kJ/mol (0.04%). That leaves out 1 whose repeat hadn't ended.", "products_less_reactants": {"enthalpy_at_298_K_kJ_per_mol": {"ωB97M-V": 390.3, "PBE0-D3(BJ)": 368.9, "r²SCAN-D4": 352.7, "ωB97M(2)": 388.8, "CCSD(T)": 379.6}, "agreement": "The 5 values agree on its sign. They span 38 kJ/mol, or 10% of ωB97M-V's.", "its_parts_kJ_per_mol": {"ωB97M-V electronic energy": 406.5, "spin–orbit shift": 0.0, "PBE0-D3(BJ) zero-point energy": -21.8, "heating to 298 K": 5.6}, "PBE0-D3(BJ)_entropy_at_298_K_J_per_mol_K": 171, "ωB97M-V_Gibbs_energy_at_1_bar_kJ_per_mol": {"298 K": 339, "500 K": 304, "700 K": 270}, "D3(BJ)_dispersion's_part_of_PBE0's_value_kJ_per_mol": 6.6}, "the_broken_bond_in_PBE0-D3(BJ)": {"ligand": "Me", "distances_Å": {"Si–C": 1.873}, "bond_order": 0.91, "relaxed_force_constant_N_per_m": 285, "ligand's_intrinsic_charge_e": -0.29, "ligand's_Bader_charge_e": -0.7, "electronic_energy_to_part_the_unrelaxed_fragments_kJ_per_mol": 422, "their_relaxation_afterwards_kJ_per_mol": {"the rest": -1, "the ligand": -36}}, "ceilings_on_the_rate": {"method": "A rough ceiling, as no path was searched: the equilibrium constant, times the rate at which the two products would rejoin if every collision of hard spheres 5 Å across did so, and at most kT/h. A barrier to rejoining, a change of spin or the need to line up makes the real rate lower, perhaps by powers of ten. It's the forward rate alone, in the high-pressure limit, so a small molecule at a reactor's pressure can be far slower, and a surface far faster. The rates aren't checked against measurements, and an error of 10 kJ/mol changes one 8-fold at 300 °C. The methods share their entropies, whose error can be tenfold too, and isn't in the spread.", "200 °C": {"log10_of_the_rate_per_s": {"ωB97M-V": -24.1, "PBE0-D3(BJ)": -21.7, "r²SCAN-D4": -19.9, "ωB97M(2)": -23.9, "CCSD(T)": -22.9}, "spread_across_methods_in_powers_of_ten": 4.1, "in_ωB97M-V": {"set_by": "the products' parting", "ΔH_kJ_per_mol": 391, "log10_of_the_prefactor_of_exp(−ΔH/RT)_per_s": 19.1}}, "300 °C": {"log10_of_the_rate_per_s": {"ωB97M-V": -16.6, "PBE0-D3(BJ)": -14.6, "r²SCAN-D4": -13.2, "ωB97M(2)": -16.5, "CCSD(T)": -15.6}, "spread_across_methods_in_powers_of_ten": 3.4, "in_ωB97M-V": {"set_by": "the products' parting", "ΔH_kJ_per_mol": 391, "log10_of_the_prefactor_of_exp(−ΔH/RT)_per_s": 19.0}}, "400 °C": {"log10_of_the_rate_per_s": {"ωB97M-V": -11.3, "PBE0-D3(BJ)": -9.7, "r²SCAN-D4": -8.4, "ωB97M(2)": -11.2, "CCSD(T)": -10.5}, "spread_across_methods_in_powers_of_ten": 2.9, "in_ωB97M-V": {"set_by": "the products' parting", "ΔH_kJ_per_mol": 390, "log10_of_the_prefactor_of_exp(−ΔH/RT)_per_s": 18.9}}}, "species": [{"species": "SiHMe3", "name": "trimethylsilane", "formula": "C3H10Si", "spin": "singlet", "starts_relaxed": {"by the learned potential": 16, "by DFT, until clearly higher": 1}, "in_PBE0-D3(BJ)": {"bonds_to_the_centre": [{"ligand": "H", "count": 1, "distances_Å": {"Si–H": 1.493}, "bond_order": 0.92, "relaxed_force_constant_N_per_m": 271, "ligand's_intrinsic_charge_e": -0.16}, {"ligand": "Me", "count": 3, "distances_Å": {"Si–C": 1.873}, "bond_order": 0.91, "relaxed_force_constant_N_per_m": 285, "ligand's_intrinsic_charge_e": -0.29}], "angles_degrees": {"C–Si–C": [110], "C–Si–H": [109]}, "centre's_charge_e": {"intrinsic": 1.03, "Bader": 2.81}, "dipole_moment_D": 0.59, "highest_filled_level_eV": -8.54, "orbital_gap_eV": 8.36, "zero_point_energy_kJ_per_mol": 311.5, "entropy_at_298_K_J_per_mol_K": 331, "strongest_harmonic_infrared_bands_[cm⁻¹,km/mol]": [[868, 61], [911, 317], [1273, 77], [2176, 158], [3130, 58]], "atoms_Å": "Si 0.000 0.000 0.000; H -1.474 -0.203 0.126; C 0.868 -1.176 1.171; H 0.572 -0.993 2.206; H 1.953 -1.056 1.107; H 0.632 -2.216 0.934; C 0.400 1.775 0.447; H 0.096 2.003 1.471; H -0.112 2.474 -0.218; H 1.474 1.962 0.366; C 0.504 -0.354 -1.769; H -0.006 0.313 -2.466; H 1.581 -0.216 -1.899; H 0.263 -1.381 -2.051"}}, {"species": "SiHMe2", "name": "hydridodimethylsilicon", "formula": "C2H7Si", "spin": "doublet", "⟨S²⟩_in_ωB97M-V": 0.751, "starts_relaxed": {"by the learned potential": 16, "by DFT, until clearly higher": 1}, "in_PBE0-D3(BJ)": {"bonds_to_the_centre": [{"ligand": "H", "count": 1, "distances_Å": {"Si–H": 1.495}, "bond_order": 0.94, "relaxed_force_constant_N_per_m": 266, "ligand's_intrinsic_charge_e": -0.13}, {"ligand": "Me", "count": 2, "distances_Å": {"Si–C": 1.877}, "bond_order": 0.95, "relaxed_force_constant_N_per_m": 276, "ligand's_intrinsic_charge_e": -0.27}], "angles_degrees": {"C–Si–C": [112], "C–Si–H": [110]}, "centre's_charge_e": {"intrinsic": 0.67, "Bader": 2.06}, "centre's_intrinsic_spin_population": 0.93, "dipole_moment_D": 0.93, "highest_filled_level_eV": -5.51, "orbital_gap_eV": 3.77, "zero_point_energy_kJ_per_mol": 211.5, "entropy_at_298_K_J_per_mol_K": 308, "strongest_harmonic_infrared_bands_[cm⁻¹,km/mol]": [[739, 24], [860, 104], [895, 97], [1265, 26], [2160, 140]], "atoms_Å": "Si 0.000 0.000 0.000; H -1.229 0.478 0.704; C 1.405 1.218 0.251; H 2.295 0.908 -0.300; H 1.670 1.281 1.312; H 1.126 2.216 -0.088; C 0.458 -1.721 0.593; H 0.708 -1.703 1.658; H -0.369 -2.418 0.451; H 1.323 -2.103 0.050"}}, {"species": "Me", "name": "methyl radical", "formula": "CH3", "smiles": "[CH3]", "spin": "doublet", "⟨S²⟩_in_ωB97M-V": 0.753}], "run_times": ["search over shapes, conformers and spins, with the learned potential OrbMol-v2, 3 runs (4 to 14 atoms): 14 to 21 s each on 4 vCPUs (AMD EPYC).", "PBE0-D3(BJ) relaxations and vibrations, in the DFT code, 3 runs (4 to 14 atoms): 14 to 25 s each on 4 vCPUs (AMD EPYC, Intel Xeon).", "single points in four functionals, with PBE0's charges and bond orders, in the DFT code, 3 runs (4 to 14 atoms): 15 to 48 s each on 4 vCPUs (AMD EPYC).", "CCSD(T) in a triple-zeta basis, and MP2 in a quadruple-zeta one, in the DFT code (14 atoms): 14 s on 16 vCPUs (AMD EPYC).", "CCSD(T) in a triple-zeta basis, and MP2 in a quadruple-zeta one, in the DFT code (10 atoms): 22 s on 8 vCPUs (AMD EPYC).", "CCSD(T) in a triple-zeta basis, and MP2 in a quadruple-zeta one, in the DFT code (4 atoms): 4 s on 4 vCPUs (AMD EPYC).", "PBE0-D3(BJ) single points of the two unrelaxed fragments, in the DFT code (10 atoms): 4 s on 4 vCPUs (AMD EPYC)."]}